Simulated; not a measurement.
{"series": "As on Si in 3C-SiC", "what_changes": "the dopant's concentration, and with it the shape of its ordered array", "about": "These values are gathered from the members' own records, and the series may have further members that aren't given here. A pair of members is compared in the methods that have both. The methods disagree on it if two put it in opposite orders, each by more than any stated margin, and it's otherwise too close to tell if one is within that margin. Signs are counted likewise. A percentage is null where the mean size is within the margin. Agreement between methods doesn't show that they're right.", "quantities": [{"quantity": "free electrons for each dopant, with holes negative", "methods_and_checks": ["Plane-wave PAW calculations in VASP 6.6.1 (our patched build) of ordered supercells with the undoped lattice, on r²SCAN's structures (with rVV10 in a layered host), with no spin–orbit coupling. Our own script unfolds their bands onto the host's."], "members": [{"member": "0.926% of the Si sites (4.5×10²⁰ cm⁻³)", "r²SCAN": 1.0, "TASK": 1.0, "LAK": 1.0}, {"member": "1.56% of the Si sites (7.6×10²⁰ cm⁻³)", "HSE06": 1.0, "r²SCAN": 1.0, "TASK": 1.0, "LAK": 1.0}, {"member": "3.12% of the Si sites (1.5×10²¹ cm⁻³)", "HSE06": 1.0, "r²SCAN": 1.0, "TASK": 1.0, "LAK": 1.0}, {"member": "3.7% of the Si sites (1.8×10²¹ cm⁻³)", "HSE06": 1.0, "r²SCAN": 1.0, "TASK": 1.0, "LAK": 1.0}, {"member": "6.25% of the Si sites (3.0×10²¹ cm⁻³)", "HSE06": 1.0, "r²SCAN": 1.0, "TASK": 1.0, "LAK": 1.0}], "agreement": {"margin": 0.15, "all methods": {"on_each_member's_sign": {"agree": 5, "disagree": 0}, "on_each_pair's_order": {"agree": 0, "disagree": 0, "too_close_to_tell": 10}}, "TASK against r²SCAN": {"on_each_member's_sign": {"agree": 5, "disagree": 0}, "on_each_pair's_order": {"agree": 0, "disagree": 0, "too_close_to_tell": 10}, "mean_difference": 0.0, "mean_absolute_difference_as_percent_of_the_mean_size": 0.0, "mean_absolute_difference_in_changes_between_members_as_percent_of_their_mean_size": null}, "LAK against r²SCAN": {"on_each_member's_sign": {"agree": 5, "disagree": 0}, "on_each_pair's_order": {"agree": 0, "disagree": 0, "too_close_to_tell": 10}, "mean_difference": 0.0, "mean_absolute_difference_as_percent_of_the_mean_size": 0.0, "mean_absolute_difference_in_changes_between_members_as_percent_of_their_mean_size": null}, "HSE06 against r²SCAN": {"on_each_member's_sign": {"agree": 4, "disagree": 0}, "on_each_pair's_order": {"agree": 0, "disagree": 0, "too_close_to_tell": 6}, "mean_difference": 0.0, "mean_absolute_difference_as_percent_of_the_mean_size": 0.0, "mean_absolute_difference_in_changes_between_members_as_percent_of_their_mean_size": null}}}, {"quantity": "the change in the gap between the host's band edges, at the undoped lattice, in eV", "methods_and_checks": ["Plane-wave PAW calculations in VASP 6.6.1 (our patched build) of ordered supercells with the undoped lattice, on r²SCAN's structures (with rVV10 in a layered host), with no spin–orbit coupling. Our own script unfolds their bands onto the host's. None of these functionals has the carriers' dynamical screening, which narrows a real doped crystal's gap, and only the hybrid has part of their exchange. The gap's narrowing by carriers missed our check: for Si in β-Ga₂O₃ and Zn in GaAs, HSE06 gave only about 12% of that inferred from measurements, and the meta-GGAs about 5%. For 11 isovalent dopants in tetrahedral hosts and In₂O₃, HSE06's change of gap, with the lattice free, always had the measured sign, and a median error of 0.02 eV, or 18% (15 to 34% in the meta-GGAs). It missed our check on the differences between one host's dopants. The array's shape matters. For 147 dopants in two shapes of cell, scaled to one concentration, r²SCAN's change of gap differed by a median of 0.012 eV (28% of it), and for one in ten by over 0.04 eV, or more than its own size. The edges are the host's own, at Γ and at X, and each is the mean of any states that the dopant splits, at one k-point of the cell. Its own states, a split-off one or another valley may lie further into the gap."], "members": [{"member": "0.926% of the Si sites (4.5×10²⁰ cm⁻³)", "r²SCAN": -0.009, "TASK": -0.017, "LAK": -0.02}, {"member": "1.56% of the Si sites (7.6×10²⁰ cm⁻³)", "HSE06": -0.037, "r²SCAN": -0.011, "TASK": -0.025, "LAK": -0.029}, {"member": "3.12% of the Si sites (1.5×10²¹ cm⁻³)", "HSE06": -0.041, "r²SCAN": -0.005, "TASK": -0.033, "LAK": -0.039}, {"member": "3.7% of the Si sites (1.8×10²¹ cm⁻³)", "HSE06": -0.069, "r²SCAN": -0.013, "TASK": -0.047, "LAK": -0.052}, {"member": "6.25% of the Si sites (3.0×10²¹ cm⁻³)", "HSE06": -0.074, "r²SCAN": 0.002, "TASK": -0.051, "LAK": -0.063}], "agreement": {"margin": 0.01, "all methods": {"on_each_member's_sign": {"agree": 2, "disagree": 0, "too_close_to_tell": 3}, "on_each_pair's_order": {"agree": 0, "disagree": 3, "too_close_to_tell": 7}}, "TASK against r²SCAN": {"on_each_member's_sign": {"agree": 2, "disagree": 0, "too_close_to_tell": 3}, "on_each_pair's_order": {"agree": 0, "disagree": 2, "too_close_to_tell": 8}, "mean_difference": -0.0274, "mean_absolute_difference_as_percent_of_the_mean_size": null, "mean_absolute_difference_in_changes_between_members_as_percent_of_their_mean_size": null}, "LAK against r²SCAN": {"on_each_member's_sign": {"agree": 2, "disagree": 0, "too_close_to_tell": 3}, "on_each_pair's_order": {"agree": 0, "disagree": 3, "too_close_to_tell": 7}, "mean_difference": -0.0334, "mean_absolute_difference_as_percent_of_the_mean_size": null, "mean_absolute_difference_in_changes_between_members_as_percent_of_their_mean_size": null}, "HSE06 against r²SCAN": {"on_each_member's_sign": {"agree": 2, "disagree": 0, "too_close_to_tell": 2}, "on_each_pair's_order": {"agree": 0, "disagree": 1, "too_close_to_tell": 5}, "mean_difference": -0.0485, "mean_absolute_difference_as_percent_of_the_mean_size": null, "mean_absolute_difference_in_changes_between_members_as_percent_of_their_mean_size": null}}}, {"quantity": "the change in the gap once the lattice is free, in eV", "methods_and_checks": ["Plane-wave PAW calculations in VASP 6.6.1 (our patched build) of ordered supercells with the undoped lattice, on r²SCAN's structures (with rVV10 in a layered host), with no spin–orbit coupling. Our own script unfolds their bands onto the host's. None of these functionals has the carriers' dynamical screening, which narrows a real doped crystal's gap, and only the hybrid has part of their exchange. The gap's narrowing by carriers missed our check: for Si in β-Ga₂O₃ and Zn in GaAs, HSE06 gave only about 12% of that inferred from measurements, and the meta-GGAs about 5%. For 11 isovalent dopants in tetrahedral hosts and In₂O₃, HSE06's change of gap, with the lattice free, always had the measured sign, and a median error of 0.02 eV, or 18% (15 to 34% in the meta-GGAs). It missed our check on the differences between one host's dopants. The array's shape matters. For 147 dopants in two shapes of cell, scaled to one concentration, r²SCAN's change of gap differed by a median of 0.012 eV (28% of it), and for one in ten by over 0.04 eV, or more than its own size. The edges are the host's own, at Γ and at X, and each is the mean of any states that the dopant splits, at one k-point of the cell. Its own states, a split-off one or another valley may lie further into the gap. To that is added the undoped host's change of gap, in r²SCAN, under the strain that would free the doped cell."], "members": [{"member": "0.926% of the Si sites (4.5×10²⁰ cm⁻³)", "r²SCAN": -0.008, "TASK": -0.017, "LAK": -0.019}, {"member": "1.56% of the Si sites (7.6×10²⁰ cm⁻³)", "HSE06": -0.036, "r²SCAN": -0.01, "TASK": -0.025, "LAK": -0.028}, {"member": "3.12% of the Si sites (1.5×10²¹ cm⁻³)", "HSE06": -0.039, "r²SCAN": -0.003, "TASK": -0.031, "LAK": -0.037}, {"member": "3.7% of the Si sites (1.8×10²¹ cm⁻³)", "HSE06": -0.066, "r²SCAN": -0.011, "TASK": -0.044, "LAK": -0.05}, {"member": "6.25% of the Si sites (3.0×10²¹ cm⁻³)", "HSE06": -0.07, "r²SCAN": 0.006, "TASK": -0.047, "LAK": -0.059}], "agreement": {"margin": 0.01, "all methods": {"on_each_member's_sign": {"agree": 1, "disagree": 0, "too_close_to_tell": 4}, "on_each_pair's_order": {"agree": 0, "disagree": 2, "too_close_to_tell": 8}}, "TASK against r²SCAN": {"on_each_member's_sign": {"agree": 1, "disagree": 0, "too_close_to_tell": 4}, "on_each_pair's_order": {"agree": 0, "disagree": 2, "too_close_to_tell": 8}, "mean_difference": -0.0276, "mean_absolute_difference_as_percent_of_the_mean_size": null, "mean_absolute_difference_in_changes_between_members_as_percent_of_their_mean_size": null}, "LAK against r²SCAN": {"on_each_member's_sign": {"agree": 1, "disagree": 0, "too_close_to_tell": 4}, "on_each_pair's_order": {"agree": 0, "disagree": 2, "too_close_to_tell": 8}, "mean_difference": -0.0334, "mean_absolute_difference_as_percent_of_the_mean_size": null, "mean_absolute_difference_in_changes_between_members_as_percent_of_their_mean_size": null}, "HSE06 against r²SCAN": {"on_each_member's_sign": {"agree": 1, "disagree": 0, "too_close_to_tell": 3}, "on_each_pair's_order": {"agree": 0, "disagree": 1, "too_close_to_tell": 5}, "mean_difference": -0.0483, "mean_absolute_difference_as_percent_of_the_mean_size": null, "mean_absolute_difference_in_changes_between_members_as_percent_of_their_mean_size": null}}}, {"quantity": "the Fermi level's depth into the conduction band, in eV", "methods_and_checks": ["Plane-wave PAW calculations in VASP 6.6.1 (our patched build) of ordered supercells with the undoped lattice, on r²SCAN's structures (with rVV10 in a layered host), with no spin–orbit coupling. Our own script unfolds their bands onto the host's. The rise of the absorption edge, or of the Fermi level over the valence edge, missed our check: for 10 donors in oxides and GaN, HSE06's was always above the measured one, by a median of 0.24 eV, or 82%, and the meta-GGAs' by 0.23 to 0.29 eV. It had the right order in 39 of the 41 pairs of one lab's samples that differ by over 0.05 eV. Between two shapes of cell, for 120 donors and acceptors in r²SCAN, the dopant's effect on the Fermi level differed by a median of 0.006 eV (2% of its depth), and for one in ten by over 0.04 eV (9%). Its effect on the mass differed by under 4% of the mass for nine in ten."], "members": [{"member": "0.926% of the Si sites (4.5×10²⁰ cm⁻³)", "r²SCAN": 0.301, "TASK": 0.321, "LAK": 0.292}, {"member": "1.56% of the Si sites (7.6×10²⁰ cm⁻³)", "HSE06": 0.431, "r²SCAN": 0.416, "TASK": 0.446, "LAK": 0.406}, {"member": "3.12% of the Si sites (1.5×10²¹ cm⁻³)", "HSE06": 0.656, "r²SCAN": 0.632, "TASK": 0.678, "LAK": 0.618}, {"member": "3.7% of the Si sites (1.8×10²¹ cm⁻³)", "HSE06": 0.736, "r²SCAN": 0.702, "TASK": 0.754, "LAK": 0.688}, {"member": "6.25% of the Si sites (3.0×10²¹ cm⁻³)", "HSE06": 0.981, "r²SCAN": 0.925, "TASK": 0.998, "LAK": 0.914}], "agreement": {"margin": 0.03, "all methods": {"on_each_member's_sign": {"agree": 5, "disagree": 0}, "on_each_pair's_order": {"agree": 10, "disagree": 0}}, "TASK against r²SCAN": {"on_each_member's_sign": {"agree": 5, "disagree": 0}, "on_each_pair's_order": {"agree": 10, "disagree": 0}, "mean_difference": 0.0442, "mean_absolute_difference_as_percent_of_the_mean_size": 7.4, "mean_absolute_difference_in_changes_between_members_as_percent_of_their_mean_size": 8.3}, "LAK against r²SCAN": {"on_each_member's_sign": {"agree": 5, "disagree": 0}, "on_each_pair's_order": {"agree": 10, "disagree": 0}, "mean_difference": -0.0116, "mean_absolute_difference_as_percent_of_the_mean_size": 1.9, "mean_absolute_difference_in_changes_between_members_as_percent_of_their_mean_size": 0.9}, "HSE06 against r²SCAN": {"on_each_member's_sign": {"agree": 4, "disagree": 0}, "on_each_pair's_order": {"agree": 6, "disagree": 0}, "mean_difference": 0.0323, "mean_absolute_difference_as_percent_of_the_mean_size": 4.8, "mean_absolute_difference_in_changes_between_members_as_percent_of_their_mean_size": 8.3}}}, {"quantity": "the electrons' optical mass, in free electron masses", "methods_and_checks": ["Plane-wave PAW calculations in VASP 6.6.1 (our patched build) of ordered supercells with the undoped lattice, on r²SCAN's structures (with rVV10 in a layered host), with no spin–orbit coupling. Our own script unfolds their bands onto the host's. The masses missed our check against measured plasma energies: for 10 pairs of host and dopant, HSE06's median error was 32%, and the meta-GGAs' 19 to 34%. In HSE06, Mo in In₂O₃ got no mass, and counts as a miss. P in Ge was within 1%, Sn in In₂O₃ about 10% too light, C in GaAs 45% too heavy, and Nb in SrTiO₃ 65% too light. Two labs' masses for Al in ZnO themselves differ by a factor of 1.8. Between two shapes of cell, for 120 donors and acceptors in r²SCAN, the dopant's effect on the Fermi level differed by a median of 0.006 eV (2% of its depth), and for one in ten by over 0.04 eV (9%). Its effect on the mass differed by under 4% of the mass for nine in ten."], "members": [{"member": "0.926% of the Si sites (4.5×10²⁰ cm⁻³)", "r²SCAN": 0.327, "TASK": 0.308, "LAK": 0.336}, {"member": "1.56% of the Si sites (7.6×10²⁰ cm⁻³)", "HSE06": 0.333, "r²SCAN": 0.345, "TASK": 0.323, "LAK": 0.352}, {"member": "3.12% of the Si sites (1.5×10²¹ cm⁻³)", "HSE06": 0.361, "r²SCAN": 0.375, "TASK": 0.35, "LAK": 0.381}, {"member": "3.7% of the Si sites (1.8×10²¹ cm⁻³)", "HSE06": 0.368, "r²SCAN": 0.386, "TASK": 0.36, "LAK": 0.391}, {"member": "6.25% of the Si sites (3.0×10²¹ cm⁻³)", "HSE06": 0.404, "r²SCAN": 0.425, "TASK": 0.395, "LAK": 0.428}], "agreement": {"margin": 0.03, "all methods": {"on_each_member's_sign": {"agree": 5, "disagree": 0}, "on_each_pair's_order": {"agree": 7, "disagree": 0, "too_close_to_tell": 3}}, "TASK against r²SCAN": {"on_each_member's_sign": {"agree": 5, "disagree": 0}, "on_each_pair's_order": {"agree": 7, "disagree": 0, "too_close_to_tell": 3}, "mean_difference": -0.0244, "mean_absolute_difference_as_percent_of_the_mean_size": 6.6, "mean_absolute_difference_in_changes_between_members_as_percent_of_their_mean_size": 11.0}, "LAK against r²SCAN": {"on_each_member's_sign": {"agree": 5, "disagree": 0}, "on_each_pair's_order": {"agree": 7, "disagree": 0, "too_close_to_tell": 3}, "mean_difference": 0.006, "mean_absolute_difference_as_percent_of_the_mean_size": 1.6, "mean_absolute_difference_in_changes_between_members_as_percent_of_their_mean_size": 5.9}, "HSE06 against r²SCAN": {"on_each_member's_sign": {"agree": 4, "disagree": 0}, "on_each_pair's_order": {"agree": 4, "disagree": 0, "too_close_to_tell": 2}, "mean_difference": -0.0162, "mean_absolute_difference_as_percent_of_the_mean_size": 4.2, "mean_absolute_difference_in_changes_between_members_as_percent_of_their_mean_size": 12.4}}}, {"quantity": "the electrons' optical mass over that of the undoped host's rigid bands with as many, less one, in %", "methods_and_checks": ["Plane-wave PAW calculations in VASP 6.6.1 (our patched build) of ordered supercells with the undoped lattice, on r²SCAN's structures (with rVV10 in a layered host), with no spin–orbit coupling. Our own script unfolds their bands onto the host's. Between two shapes of cell, for 120 donors and acceptors in r²SCAN, the dopant's effect on the Fermi level differed by a median of 0.006 eV (2% of its depth), and for one in ten by over 0.04 eV (9%). Its effect on the mass differed by under 4% of the mass for nine in ten."], "members": [{"member": "0.926% of the Si sites (4.5×10²⁰ cm⁻³)", "r²SCAN": 0.0, "TASK": 0.0, "LAK": 0.0}, {"member": "1.56% of the Si sites (7.6×10²⁰ cm⁻³)", "HSE06": 0.0, "r²SCAN": 1.0, "TASK": 1.0, "LAK": 0.0}, {"member": "3.12% of the Si sites (1.5×10²¹ cm⁻³)", "HSE06": 0.0, "r²SCAN": 1.0, "TASK": 1.0, "LAK": 1.0}, {"member": "3.7% of the Si sites (1.8×10²¹ cm⁻³)", "HSE06": -1.0, "r²SCAN": 1.0, "TASK": 1.0, "LAK": 1.0}, {"member": "6.25% of the Si sites (3.0×10²¹ cm⁻³)", "HSE06": 1.0, "r²SCAN": 3.0, "TASK": 3.0, "LAK": 2.0}], "agreement": {"margin": 8.0, "all methods": {"on_each_member's_sign": {"agree": 0, "disagree": 0, "too_close_to_tell": 5}, "on_each_pair's_order": {"agree": 0, "disagree": 0, "too_close_to_tell": 10}}, "TASK against r²SCAN": {"on_each_member's_sign": {"agree": 0, "disagree": 0, "too_close_to_tell": 5}, "on_each_pair's_order": {"agree": 0, "disagree": 0, "too_close_to_tell": 10}, "mean_difference": 0.0, "mean_absolute_difference_as_percent_of_the_mean_size": null, "mean_absolute_difference_in_changes_between_members_as_percent_of_their_mean_size": null}, "LAK against r²SCAN": {"on_each_member's_sign": {"agree": 0, "disagree": 0, "too_close_to_tell": 5}, "on_each_pair's_order": {"agree": 0, "disagree": 0, "too_close_to_tell": 10}, "mean_difference": -0.4, "mean_absolute_difference_as_percent_of_the_mean_size": null, "mean_absolute_difference_in_changes_between_members_as_percent_of_their_mean_size": null}, "HSE06 against r²SCAN": {"on_each_member's_sign": {"agree": 0, "disagree": 0, "too_close_to_tell": 4}, "on_each_pair's_order": {"agree": 0, "disagree": 0, "too_close_to_tell": 6}, "mean_difference": -1.5, "mean_absolute_difference_as_percent_of_the_mean_size": null, "mean_absolute_difference_in_changes_between_members_as_percent_of_their_mean_size": null}}}, {"quantity": "the lattice's mean linear strain over the dopants' density, in Å³", "methods_and_checks": ["r²SCAN in VASP 6.6.1 (our patched build): the stress of an ordered supercell, relaxed at the undoped lattice, over the host's stiffness. Against measured lattices, for 17 dopants in Si, Ge, diamond, GaAs, GaSb and two oxides, the median error in the strain over the dopants' density was 0.25 Å³, or 9%, with every sign right, which passed our check. In those oxides, Nb's in SrTiO₃ was 1% too large, and Sn's in In₂O₃ 37% too small. It has no layered host."], "members": [{"member": "0.926% of the Si sites (4.5×10²⁰ cm⁻³)", "r²SCAN": 0.6}, {"member": "1.56% of the Si sites (7.6×10²⁰ cm⁻³)", "r²SCAN": 0.61}, {"member": "3.12% of the Si sites (1.5×10²¹ cm⁻³)", "r²SCAN": 0.65}, {"member": "3.7% of the Si sites (1.8×10²¹ cm⁻³)", "r²SCAN": 0.65}, {"member": "6.25% of the Si sites (3.0×10²¹ cm⁻³)", "r²SCAN": 0.69}]}]}